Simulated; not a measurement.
{"formula": "CuPS3", "space_group": "R-3", "property": "band gap", "method": {"name": "HSE06, without phonons or spin–orbit coupling", "program": "The DFT code, with its own PAW data", "known_error": "In our tests on 44 magnetic insulators of 3d metals, HSE06 missed the measured gap, mostly an edge of absorption, by 0.7 eV on average, and was usually too wide."}, "notes": ["The remaining notes are on the crystal's structure and ground state.", "r²SCAN+rVV10 can give a metal moments that are too large, or that the real one lacks, and can choose the wrong order."], "caution": "The crystal's structure or ground state is in some doubt; see the notes after the results.", "values": {"band_gap_eV": 0.49, "gap_type": null, "least_direct_gap_eV": null, "sizes_of_the_largest_moments_within_atomic_spheres_μB": {"Cu": 0.5, "S": 0.19}}, "measured": ["Measured on CuPS3 (P42/mnm): band gap 2.2 eV (298 K, UV-vis diffuse reflectance)."], "structure": {"cell": {"a": 5.851, "c": 19.111}, "sites": [["Cu", "6c", 0, 0, 0.1668], ["P", "6c", 0, 0, 0.4427], ["S", "18f", -0.0003, 0.337, 0.4186]], "relaxed_in": "r²SCAN+rVV10", "starting_structure": "a calculated one from the Open Quantum Materials Database"}, "ground_state": {"method": "r²SCAN+rVV10", "program": "dft", "energy_above_hull_meV_per_atom": 59, "band_gap_eV": 0.0, "magnetic_order": "ferromagnetic", "kind_of_order_is_decided_in_this_method": false}, "notes_on_the_results": {"notes": ["By itself the majority spin has a gap of 3.35 eV, and the minority spin one of 0.49.", "The band edges were sought over the whole zone, but the least direct gap wasn't.", "HSE06's state is the lowest that the DFT code found in a search among other orbitals, spin states and valences, in the ground state's cell and magnetic order.", "It lies 17 meV per atom below the state that HSE06 reaches without a search, which over the whole zone has no gap, or one under 0.05 eV.", "Its electrons have less symmetry than the structure, which wasn't relaxed in that state.", "A distortion would probably widen the gap.", "The search can miss a lower state, and doesn't try orders of the charges or orbitals that need a larger cell.", "The gap is from a k-mesh of 98 points, and changes by under 1% on one of 300.", "The remaining notes are on the crystal's structure and ground state.", "The crystal lies 59 meV per atom above another structure of this formula, one from the Materials Project in space group P4_2/mnm.", "The magnetic order is undecided, since the lowest states are too close to rank with confidence."]}, "run_times": {"this_property": ["HSE06 single point (10 atoms, 98 k-points, spin-polarised): 20 s on 16 vCPUs (Intel Xeon).", "HSE06 search for a lower state of the electrons (10 atoms, 98 k-points, spin-polarised): 8.1 min on 16 vCPUs (Intel Xeon).", "HSE06 single point with a search for the band edges (10 atoms, 98 k-points, spin-polarised): 46 s on 16 vCPUs (Intel Xeon).", "HSE06 single point with a search for the band edges, on a denser k-mesh (10 atoms, 300 k-points, spin-polarised): 2.0 min on 16 vCPUs (Intel Xeon).", "HSE06 single point, repeated for the band edges of the state without a search (10 atoms, 98 k-points, spin-polarised): 20 s on 16 vCPUs (Intel Xeon).", "HSE06 single point for the band edges of the state without a search (10 atoms, 98 k-points, spin-polarised): 39 s on 16 vCPUs (Intel Xeon).", "Together these used 3.2 vCPU-hours."]}}